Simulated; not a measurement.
{"formula": "Sr6BiAl(BO3)6", "space_group": "R-3", "property": "lattice thermal conductivity", "of": {"temperature_K": 600}, "method": {"name": "the phonons' Boltzmann equation with three-phonon, four-phonon and isotope scattering, and wave-like tunnelling between branches, on forces from r²SCAN", "program": "The DFT code, phono3py 4.13 and FourPhonon 1.3, with our own scripts for the force constants", "known_error": "In our test of r²SCAN near 300 K on 7 crystals with such strongly damped phonons, it was typically a factor of 1.4 from the measured value, and mostly too low."}, "notes": ["The crystal is taken as perfectly ordered, and any mixing of its elements on one kind of site, as in a solid solution, would usually lower the conductivity, and greatly if their masses differ widely.", "The conductivity is a mean over directions, for the perfect lattice as it is at 0 K, whether or not that survives to this temperature.", "The force constants were fitted to the forces in 48 randomly displaced supercells, with Born charges found by perturbation theory with r²SCAN.", "The strongest bonds set the cubic forces' share, which says little of a loosely held atom.", "The carriers' medians are weighted by the heat that each mode carries, and that of the free path needn't be the product of the other two. These medians follow whichever modes still carry the heat, so more scattering can raise them.", "Branches are counted from the lowest at each wavevector.", "The phonons' mesh has 135 wavevectors, and a listed mode's share of the heat is that of all its equivalent wavevectors together. The modes nearest Γ also stand for the longer waves that the mesh misses, so their shares, and those of the lowest frequencies, depend on the mesh. The four-phonon rates are sampled at random, so the lifetime and share of a mode that is scattered mostly that way can be far off.", "Tunnelling between branches is in the conductivity, and is left out of the shares of the heat and of the medians.", "The grains' walls are taken to scatter every phonon. The values by axis within one grain have the bulk crystal's tunnelling.", "An element's sites are numbered in the order in which the structure lists them.", "Wavevectors q are in the reciprocal axes of the conventional cell.", "The vibrations are calculated without spin–orbit coupling, which can shift them with such heavy atoms.", "The remaining notes are on the crystal's structure and ground state.", "With spin–orbit coupling a gap in r²SCAN is usually too narrow, so it needn't be nearer the real one than the gap without."], "caution": "Some of these results are doubtful; see the notes after them.", "values": {"conductivity_W_per_m_K": 1.1, "conductivity_by_axis_W_per_m_K": {"a": 1.0, "b": 1.0, "c": 1.2}, "isotopically_pure_conductivity_W_per_m_K": 1.1, "conductivity_in_100_nm_grains_W_per_m_K": 1.1, "conductivity_by_axis_within_one_100_nm_grain_W_per_m_K": {"a": 0.99, "b": 0.99, "c": 1.2}, "frequency_below_which_heat_is_carried_in_100_nm_grains_cm-1": {"50%": 53, "90%": 215}, "percent_of_heat_by_the_lowest_three_branches_in_100_nm_grains": 71, "lattice_thermal_diffusivity_mm2_per_s": 0.38, "isochoric_heat_capacity_MJ_per_m3_K": 2.9, "heat_carriers": {"median_free_path_nm": 7.8, "median_speed_km_per_s": 2.7, "median_lifetime_ps": 2.1, "percent_of_heat_capacity_that_carries_half_the_heat": 0.37}, "frequency_below_which_heat_is_carried_cm-1": {"50%": 51, "90%": 195}, "percent_of_heat_by_frequency_cm-1": {"0 to 50": 48, "50 to 100": 30, "100 to 150": 8, "150 to 200": 3, "200 to 250": 2, "250 to 300": 2, "over 300": 5}, "percent_of_heat_by_branch": {"1": 25, "2": 32, "3": 18, "4": 1, "5": 1, "6": 1, "7 to 96": 23}, "modes_that_carry_the_most_heat": [{"branch": 3, "at": "q = (1/3, 0, 0)", "equivalent_wavevectors": 6, "frequency_cm-1": 54, "speed_km_per_s": 4.7, "lifetime_ps": 2.1, "percent_of_heat": 8.1}, {"branch": 2, "at": "q = (0, 1/3, 1/5)", "equivalent_wavevectors": 6, "frequency_cm-1": 39, "speed_km_per_s": 2.8, "lifetime_ps": 6.8, "percent_of_heat": 7.4}, {"branch": 1, "at": "q = (1/3, 0, 0)", "equivalent_wavevectors": 6, "frequency_cm-1": 29, "speed_km_per_s": 2.7, "lifetime_ps": 5.7, "percent_of_heat": 7.2}, {"branch": 2, "at": "q = (1/3, 0, 0)", "equivalent_wavevectors": 6, "frequency_cm-1": 33, "speed_km_per_s": 3.0, "lifetime_ps": 4.3, "percent_of_heat": 6.8}, {"branch": 1, "at": "q = (0, 1/3, 1/5)", "equivalent_wavevectors": 6, "frequency_cm-1": 38, "speed_km_per_s": 2.7, "lifetime_ps": 5.8, "percent_of_heat": 6.0}, {"branch": 2, "at": "q = (1/3, 0, 1/5)", "equivalent_wavevectors": 6, "frequency_cm-1": 39, "speed_km_per_s": 2.8, "lifetime_ps": 4.6, "percent_of_heat": 5.2}, {"branch": 3, "at": "q = (0, 0, 1/5)", "equivalent_wavevectors": 2, "frequency_cm-1": 45, "speed_km_per_s": 5.8, "lifetime_ps": 2.9, "percent_of_heat": 4.0}, {"branch": 2, "at": "q = (0, 0, 1/5)", "equivalent_wavevectors": 2, "frequency_cm-1": 22, "speed_km_per_s": 2.9, "lifetime_ps": 8.2, "percent_of_heat": 2.8}], "heat_capacity_weighted_anharmonic_linewidth_percent_of_frequency": 6.9, "cubic_forces_at_classical_thermal_displacements_percent_of_harmonic": 19, "four_phonon_percent_of_heat_carrying_phonons_scattering": 20, "tunnelling_percent_of_conductivity": 53}, "structure": {"cell": {"a": 12.234, "c": 9.146}, "sites": [["Sr", "18f", 0.0419, 0.472, 0.3039], ["Bi", "3a", 0, 0, 0], ["Al", "3b", 0, 0, 0.5], ["B", "18f", 0.0572, 0.1914, 0.2471], ["O", "18f", 0.0073, 0.2619, 0.1965], ["O", "18f", 0.0322, 0.866, 0.1572], ["O", "18f", 0.0386, 0.1485, 0.3896]], "relaxed_in": "r²SCAN", "starting_structure": "a calculated one from the Materials Cloud three-dimensional crystals database, as copied in the data set Massive Atomic Diversity"}, "ground_state": {"method": "r²SCAN", "program": "dft", "energy_above_hull_meV_per_atom": 0, "magnetic_order": "none"}, "notes_on_the_results": {"notes": ["The conductivity would be 13% higher without four-phonon scattering, and unchanged in the relaxation-time approximation.", "Our own correction for the longest sound waves, which phono3py's mesh samples poorly, gives 10% of the conductivity.", "Tunnelling isn't calculated again for the mean values without four-phonon scattering, with one isotope of each element and in grains, but is held at 0.58 W/(m K).", "By the fitted force constants, the lowest optical mode at Γ is 83 cm⁻¹, moving the atoms mostly perpendicular to c, with 54% of its kinetic energy on Bi, 32% on Sr and 12% on O; and the lowest mode of the waves that double the cell, at q = (1/2, 0, 1/2), is 54 cm⁻¹, moving the atoms mostly perpendicular to c, with 55% of its kinetic energy on Bi, 29% on Sr and 14% on O (10% on O2).", "At 600 K its phonons are strongly damped. Heat then also shifts their frequencies, which is left out, and can change the value by a third or more.", "A separate calculation of its harmonic spectrum, by frozen waves, found no imaginary mode at its own wavevectors.", "The remaining notes are on the crystal's structure and ground state.", "Without spin–orbit coupling, a wide gap in r²SCAN of an oxide of Bi is typically within about 10% of the measured edge of absorption."]}, "run_times": {"this_property": ["Drawing of randomly displaced supercells: 3 s on 4 vCPUs (Intel Xeon).", "r²SCAN single point, 50 runs: from 12 s (128 atoms, 2 k-points) to 51 s (160 atoms, 2×2×2 k-mesh) on 16 vCPUs, summing to 17 min.", "r²SCAN single point, 2 runs (96 atoms, 2 k-points): 21 to 27 s each on 4 vCPUs (AMD EPYC).", "r²SCAN DFPT permittivity and Born charges with their ground state (32 atoms, 3×3×3 k-mesh, further k-points of its own for the field's response): 20 s on 16 vCPUs (AMD EPYC).", "phono3py and FourPhonon, phonon Boltzmann transport with three-phonon scattering and randomly sampled four-phonon processes, after a fit of force constants to given forces (32 atoms, 135 three-phonon q-points): 7.9 min on 16 vCPUs (AMD EPYC).", "Together these used 6.8 vCPU-hours."]}}